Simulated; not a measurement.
{"formula": "WMoS4", "space_group": "P-3m1", "property": "a calculation that gave no result", "of": {"calculation": "the study of a defect in HSE06", "settings": {"put": "Re", "on": "W"}}, "method": {"name": "the study of a defect in HSE06, for the crystal as relaxed in r²SCAN+rVV10", "program": "VASP 6.6.1"}, "caution": "The crystal's structure or ground state is in some doubt; see the notes after the results.", "structure": {"cell": {"a": 3.172, "c": 24.925}, "sites": [["W", "2d", "1/3", "2/3", 0.1253], ["Mo", "2d", "1/3", "2/3", 0.6247], ["S", "2d", "1/3", "2/3", 0.3128], ["S", "2d", "1/3", "2/3", 0.4377], ["S", "2d", "1/3", "2/3", 0.8121], ["S", "2d", "1/3", "2/3", 0.9374]], "relaxed_in": "r²SCAN+rVV10", "starting_structure": "a calculated one from the Alexandria database"}, "ground_state": {"method": "r²SCAN+rVV10", "program": "our DFT code", "energy_above_hull_meV_per_atom": 0, "magnetic_order": "none"}, "notes_on_the_results": {"notes": ["Not enough of the hybrid's runs finished soundly to give an energy.", "The remaining notes are on the crystal's structure and ground state.", "The crystal's relaxation moved far from the starting structure.", "At its size, the gap in r²SCAN+rVV10 is typically 20 to 40% too narrow, by our tests, and can be under half the real one."]}, "run_times": {"this_calculation": ["Our DFT code, r²SCAN single point, 2 runs (12 atoms): 4 s (49 k-points) and 21 s (225 k-points) on 4 vCPUs.", "Our DFT code, r²SCAN single point with band energies (12 atoms, 144 k-points, bands at 122 k-points): 8 s on 16 vCPUs (AMD EPYC).", "Our DFT code, r²SCAN single point with band energies, 3 runs (12 atoms, 144 k-points): from 6 s (bands at 21 k-points) to 20 s (bands at 17 k-points) on 4 vCPUs, summing to 34 s.", "Our DFT code, HSE06 single point with band energies (12 atoms, 144 k-points, bands at 1 k-point): 1.9 min on 16 vCPUs (AMD EPYC).", "Our DFT code, HSE06 single point (12 atoms, 144 k-points): 61 s on 16 vCPUs (AMD EPYC).", "Our DFT code, r²SCAN DFPT Γ-point phonons, permittivity and Born charges with their ground state (12 atoms, 144 k-points, further k-points of its own for the field's response): 44 s on 16 vCPUs (AMD EPYC).", "pydefect, finite-size charge corrections, 21 runs: 2 to 13 s each on 4 vCPUs, summing to 70 s."]}}